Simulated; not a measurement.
{"material": "amorphous B₀.₈Ti₀.₂O₁.₆ on GaN", "family": "amorphous insulators on GaN and silicon carbide", "design": {"channel": "GaN", "host": "B", "guest": "Ti", "share": 0.2, "nitrogen": 0}, "what": "one cell of amorphous B₀.₈Ti₀.₂O₁.₆", "formula": "Ti10B40O80", "method": "Quenched from the melt with the learned potential PET-MAD, which also gave the vibrations, and relaxed with its cell in r²SCAN (our DFT code). The gap with vibrations is from one snapshot, so its difference from the gap at rest is noisy. A gap is at Γ. It passes over one filled level for every 20 anions, and up to as many empty ones that are spread over fewer than ten atoms. The optical permittivity is from r²SCAN in VASP.", "check_against_measurements": {"summary": "Barriers for holes were compared with 18 photoemission values from three groups, mostly of simple oxides on GaN. A change of insulator within one group's values was 0.63 eV off, against 1.03 eV for predicting no change, but among the metal oxides alone it was hardly better than predicting no change. Barriers for electrons failed the same check (1.6 eV off, no better than no change), and oxynitrides, the interface's own dipole and the other properties are unchecked.", "properties": {"barrier for holes": {"bar": "missed, with an error in a change of 0.63 eV, where 0.5 was allowed and predicting no change gives 1.03", "least_change_taken_as_resolved": "0.65 eV"}}, "failed": {"barrier for electrons": "an error in a change of 1.63 eV, against a bar of 0.50 and 1.60 for predicting no change"}}, "known_limit": "Against 12 measured cases on GaN and SiC, ten of this method's conduction edges were within about 0.8 eV, as often high as low. MgO's was about 3 eV too low, and that of an oxide of Al and Ti 1.5 eV too high. So a change in the barrier for electrons between insulators was no better than predicting none.", "caveats": ["By our own rule, a cell is partly crystallised if its cations' strongest Bragg peak is over half a perfect crystal's. Glassy ones have 0.15 to 0.4 of it, and some lie between.", "The hybrid's gaps of these glasses can miss those of real films by about 2 eV either way. Silica's is 9.9 eV against a measured 8.9 (Afanas'ev and Stesmans, 2000), and MgO's barriers on GaN are 2.3 eV for holes and 0.1 for electrons, against a measured 1.2 and 2.8 (Supardan and colleagues, 2019)."], "quench_ps": 14.1, "partly_crystallised": false, "density_g_cm3": 1.943, "optical_permittivity_zz": 2.505, "gap_ev": {"r2scan": 3.858, "hse06": 5.292, "dielectric_dependent_pbe0": 7.627, "dielectric_dependent_pbe0_with_vibrations": 7.115}, "cations": {"B": {"anions_around": 3.0, "median_bond_angstrom": 1.367}, "Ti": {"anions_around": 5.1, "median_bond_angstrom": 1.852}}, "largest_force_left_ev_angstrom": 0.009, "structure_from_learned_potential": {"lattice_angstrom": [[12.239, 0.0, 0.0], [0.0, 12.239, 0.0], [0.0, 0.0, 12.239]], "sites_fractional": [["O", 0.6748, 0.2304, 0.3352], ["O", 0.6386, 0.8017, 0.0027], ["B", 0.7008, 0.7403, 0.6175], ["O", 0.7787, 0.3406, 0.1947], ["O", 0.1983, 0.6505, 0.2667], ["B", 0.9809, 0.178, 0.3659], ["O", 0.949, 0.8811, 0.2297], ["O", 0.1313, 0.4147, 0.352], ["O", 0.4294, 0.5993, 0.1919], ["B", 0.5202, 0.5944, 0.2523], ["O", 0.5555, 0.4974, 0.2989], ["B", 0.3963, 0.3317, 0.5442], ["O", 0.4434, 0.4565, 0.0014], ["B", 0.2298, 0.0211, 0.4444], ["O", 0.636, 0.2765, 0.685], ["B", 0.6058, 0.1745, 0.6521], ["O", 0.2038, 0.2206, 0.2223], ["B", 0.9376, 0.8549, 0.3368], ["B", 0.5644, 0.0511, 0.1619], ["O", 0.2665, 0.4498, 0.1407], ["B", 0.4111, 0.1158, 0.7291], ["B", 0.2467, 0.8968, 0.0197], ["B", 0.1006, 0.6441, 0.2107], ["B", 0.1646, 0.4435, 0.4554], ["O", 0.194, 0.8015, 0.9923], ["O", 0.8803, 0.9154, 0.0559], ["B", 0.4797, 0.6191, 0.497], ["O", 0.8576, 0.1727, 0.0727], ["O", 0.2054, 0.784, 0.4554], ["Ti", 0.2583, 0.6582, 0.4011], ["B", 0.1764, 0.701, 0.0344], ["O", 0.4686, 0.2853, 0.4688], ["O", 0.4313, 0.6403, 0.7983], ["O", 0.1336, 0.9632, 0.4445], ["O", 0.7537, 0.9597, 0.5256], ["O", 0.4138, 0.4341, 0.5799], ["O", 0.9442, 0.5451, 0.4355], ["O", 0.9313, 0.4098, 0.0878], ["B", 0.0414, 0.234, 0.7073], ["B", 0.8896, 0.4813, 0.5093], ["Ti", 0.7909, 0.1567, 0.1898], ["Ti", 0.7831, 0.335, 0.3509], ["O", 0.62, 0.1574, 0.1673], ["Ti", 0.4987, 0.8518, 0.039], ["O", 0.4789, 0.8129, 0.8466], ["B", 0.6125, 0.5075, 0.3942], ["B", 0.2043, 0.2955, 0.6014], ["O", 0.1507, 0.3732, 0.5415], ["O", 0.818, 0.4969, 0.9673], ["O", 0.9058, 0.4373, 0.2821], ["O", 0.7926, 0.8554, 0.8973], ["O", 0.5555, 0.9976, 0.0703], ["O", 0.8394, 0.5482, 0.7863], ["O", 0.4399, 0.692, 0.993], ["B", 0.4367, 0.2998, 0.3633], ["Ti", 0.9407, 0.1664, 0.928], ["O", 0.4557, 0.6406, 0.6052], ["O", 0.3299, 0.2531, 0.9785], ["O", 0.314, 0.9975, 0.5116], ["O", 0.2306, 0.1001, 0.904], ["O", 0.5839, 0.4536, 0.7383], ["O", 0.4885, 0.8207, 0.1833], ["Ti", 0.4764, 0.7699, 0.6975], ["O", 0.8943, 0.318, 0.9194], ["B", 0.7999, 0.5739, 0.8891], ["B", 0.801, 0.5742, 0.6865], ["Ti", 0.2341, 0.3644, 0.249], ["O", 0.6788, 0.1204, 0.5883], ["B", 0.9625, 0.5273, 0.326], ["O", 0.865, 0.0368, 0.9026], ["O", 0.5294, 0.0238, 0.2656], ["B", 0.5533, 0.788, 0.2662], ["O", 0.3871, 0.1813, 0.8171], ["O", 0.3693, 0.4185, 0.7941], ["O", 0.0099, 0.5984, 0.2587], ["O", 0.5856, 0.857, 0.3497], ["O", 0.3563, 0.9051, 0.0207], ["O", 0.348, 0.3632, 0.344], ["O", 0.6093, 0.8007, 0.6403], ["O", 0.8042, 0.0108, 0.2085], ["Ti", 0.4294, 0.3443, 0.9091], ["O", 0.3847, 0.8621, 0.6299], ["B", 0.8742, 0.3994, 0.178], ["B", 0.5897, 0.2141, 0.2646], ["B", 0.1688, 0.1482, 0.2983], ["B", 0.1574, 0.0738, 0.9866], ["O", 0.8449, 0.519, 0.5994], ["O", 0.178, 0.983, 0.0463], ["O", 0.5082, 0.1253, 0.6754], ["O", 0.9978, 0.2037, 0.4742], ["O", 0.7183, 0.6479, 0.6765], ["B", 0.5674, 0.9671, 0.3539], ["B", 0.4474, 0.71, 0.886], ["O", 0.57, 0.3083, 0.8662], ["B", 0.8768, 0.9361, 0.1631], ["O", 0.7736, 0.7675, 0.5374], ["O", 0.1506, 0.2373, 0.6795], ["B", 0.6702, 0.032, 0.5209], ["O", 0.4086, 0.6466, 0.417], ["O", 0.0248, 0.8127, 0.3939], ["O", 0.3113, 0.2689, 0.5814], ["B", 0.8431, 0.9397, 0.9515], ["B", 0.8803, 0.4046, 0.9829], ["O", 0.5871, 0.6821, 0.2746], ["B", 0.7864, 0.863, 0.4819], ["O", 0.5862, 0.0249, 0.4475], ["O", 0.2026, 0.5459, 0.4779], ["Ti", 0.4497, 0.5066, 0.7084], ["O", 0.7054, 0.4466, 0.4054], ["O", 0.882, 0.205, 0.3205], ["Ti", 0.3586, 0.5558, 0.0692], ["O", 0.2431, 0.1028, 0.3691], ["B", 0.9526, 0.2844, 0.5365], ["O", 0.58, 0.5712, 0.4794], ["O", 0.0919, 0.6845, 0.1089], ["O", 0.0643, 0.1322, 0.0022], ["B", 0.3104, 0.1742, 0.9027], ["O", 0.3404, 0.0362, 0.6993], ["O", 0.0068, 0.1769, 0.7928], ["B", 0.3458, 0.9651, 0.6131], ["B", 0.599, 0.3442, 0.7657], ["O", 0.8858, 0.3647, 0.4846], ["O", 0.8383, 0.8636, 0.3843], ["O", 0.0577, 0.1282, 0.3052], ["B", 0.7257, 0.7747, 0.94], ["O", 0.4886, 0.2525, 0.2758], ["O", 0.2374, 0.6142, 0.0036], ["O", 0.9656, 0.2911, 0.6441], ["O", 0.7455, 0.6669, 0.9141], ["B", 0.1209, 0.8532, 0.4316]]}, "structure_after_r2scan": {"lattice_angstrom": [[12.142, 0.229, 0.197], [0.229, 12.179, -0.016], [0.197, -0.016, 12.669]], "sites_fractional": [["O", 0.6713, 0.2362, 0.3334], ["O", 0.6527, 0.8121, 0.9833], ["B", 0.6988, 0.717, 0.6121], ["O", 0.7778, 0.347, 0.203], ["O", 0.1874, 0.6522, 0.2907], ["B", 0.9849, 0.1755, 0.3565], ["O", 0.9533, 0.8793, 0.2433], ["O", 0.1253, 0.4201, 0.3485], ["O", 0.4465, 0.5914, 0.1891], ["B", 0.5257, 0.5863, 0.2604], ["O", 0.5532, 0.4918, 0.3151], ["B", 0.3864, 0.3403, 0.5385], ["O", 0.4416, 0.4571, 0.9941], ["B", 0.2293, 0.0148, 0.4238], ["O", 0.6219, 0.2613, 0.6704], ["B", 0.5947, 0.1624, 0.6311], ["O", 0.2209, 0.2321, 0.2219], ["B", 0.9242, 0.8495, 0.3434], ["B", 0.5657, 0.0505, 0.1597], ["O", 0.2716, 0.4641, 0.1411], ["B", 0.395, 0.1171, 0.6986], ["B", 0.2572, 0.9108, 0.0571], ["B", 0.0914, 0.6435, 0.2351], ["B", 0.1481, 0.4409, 0.4517], ["O", 0.1875, 0.8287, 0.0857], ["O", 0.9034, 0.914, 0.0687], ["B", 0.463, 0.6213, 0.5025], ["O", 0.8702, 0.18, 0.0815], ["O", 0.1806, 0.7829, 0.4765], ["Ti", 0.2415, 0.6579, 0.4207], ["B", 0.1806, 0.7182, 0.081], ["O", 0.4603, 0.2937, 0.4629], ["O", 0.4439, 0.6404, 0.7962], ["O", 0.1306, 0.964, 0.4195], ["O", 0.7314, 0.9309, 0.5179], ["O", 0.4046, 0.4387, 0.5807], ["O", 0.9345, 0.533, 0.4489], ["O", 0.9313, 0.426, 0.1045], ["B", 0.0333, 0.2307, 0.7049], ["B", 0.8851, 0.4612, 0.5166], ["Ti", 0.7962, 0.1599, 0.1913], ["Ti", 0.7796, 0.3341, 0.3551], ["O", 0.6241, 0.1531, 0.1752], ["Ti", 0.5141, 0.8535, 0.0365], ["O", 0.4778, 0.8148, 0.8406], ["B", 0.607, 0.5061, 0.4077], ["B", 0.1884, 0.2996, 0.593], ["O", 0.1242, 0.3647, 0.5289], ["O", 0.847, 0.5232, 0.9737], ["O", 0.8982, 0.4409, 0.2924], ["O", 0.8235, 0.8676, 0.9097], ["O", 0.5603, 0.0029, 0.0674], ["O", 0.8444, 0.532, 0.7892], ["O", 0.4639, 0.6883, 0.9847], ["B", 0.4324, 0.308, 0.3608], ["Ti", 0.9583, 0.1807, 0.938], ["O", 0.4327, 0.6455, 0.6068], ["O", 0.3285, 0.2514, 0.9515], ["O", 0.3092, 0.98, 0.4898], ["O", 0.2423, 0.0905, 0.8946], ["O", 0.5789, 0.4441, 0.7214], ["O", 0.521, 0.8111, 0.1713], ["Ti", 0.4704, 0.7717, 0.6968], ["O", 0.9103, 0.3329, 0.9403], ["B", 0.8205, 0.5814, 0.8856], ["B", 0.8072, 0.5543, 0.6919], ["Ti", 0.2367, 0.378, 0.2464], ["O", 0.6736, 0.1068, 0.5711], ["B", 0.9522, 0.5265, 0.3415], ["O", 0.8998, 0.0427, 0.9254], ["O", 0.5221, 0.0154, 0.2545], ["B", 0.5623, 0.7811, 0.2647], ["O", 0.3778, 0.1812, 0.7865], ["O", 0.3622, 0.43, 0.7911], ["O", 0.9975, 0.6054, 0.2834], ["O", 0.5792, 0.8538, 0.3459], ["O", 0.365, 0.8961, 0.0324], ["O", 0.3472, 0.3787, 0.3389], ["O", 0.6067, 0.78, 0.6405], ["O", 0.8111, 0.0128, 0.2108], ["Ti", 0.4236, 0.3524, 0.8981], ["O", 0.3877, 0.8723, 0.6266], ["B", 0.8712, 0.4076, 0.1898], ["B", 0.5886, 0.214, 0.2665], ["B", 0.1795, 0.1554, 0.2884], ["B", 0.1783, 0.0878, 0.9875], ["O", 0.8482, 0.4865, 0.6126], ["O", 0.2027, 0.013, 0.0624], ["O", 0.4945, 0.1156, 0.6442], ["O", 0.9988, 0.186, 0.4635], ["O", 0.7283, 0.634, 0.6774], ["B", 0.5643, 0.9654, 0.3413], ["B", 0.4612, 0.71, 0.8819], ["O", 0.561, 0.3026, 0.8485], ["B", 0.8888, 0.9355, 0.1721], ["O", 0.7601, 0.7381, 0.5225], ["O", 0.1423, 0.2466, 0.6764], ["B", 0.6636, 0.0198, 0.5042], ["O", 0.3939, 0.6465, 0.4234], ["O", 0.0023, 0.8243, 0.4164], ["O", 0.2979, 0.2807, 0.5694], ["B", 0.873, 0.9452, 0.9681], ["B", 0.8954, 0.4232, 0.9986], ["O", 0.5885, 0.6737, 0.2856], ["B", 0.7664, 0.8352, 0.4697], ["O", 0.5901, 0.0299, 0.4245], ["O", 0.1882, 0.5382, 0.484], ["Ti", 0.4459, 0.5094, 0.7028], ["O", 0.7041, 0.4474, 0.4206], ["O", 0.8822, 0.2023, 0.3188], ["Ti", 0.3713, 0.5647, 0.0715], ["O", 0.2487, 0.0993, 0.3551], ["B", 0.9488, 0.2621, 0.5295], ["O", 0.5668, 0.5728, 0.4877], ["O", 0.0902, 0.674, 0.1339], ["O", 0.0882, 0.1574, 0.0003], ["B", 0.3122, 0.172, 0.8774], ["O", 0.3167, 0.0506, 0.664], ["O", 0.0058, 0.1902, 0.799], ["B", 0.3376, 0.967, 0.5924], ["B", 0.5888, 0.3333, 0.7485], ["O", 0.8831, 0.3477, 0.4827], ["O", 0.8165, 0.8376, 0.3717], ["O", 0.0668, 0.1426, 0.289], ["B", 0.75, 0.7872, 0.932], ["O", 0.4845, 0.2512, 0.278], ["O", 0.2537, 0.6503, 0.0281], ["O", 0.9517, 0.2584, 0.6344], ["O", 0.7741, 0.6833, 0.8939], ["B", 0.1049, 0.8575, 0.4375]]}, "run_times": ["r²SCAN and HSE06 on the channel's crystal in our DFT code (4 atoms): 11 s on 16 vCPUs (Intel Xeon).", "melt, quench and vibrations of the glass with PET-MAD, 6 runs (130 atoms): 1,421 to 1,975 s each on 4 vCPUs (Intel Xeon).", "r²SCAN relaxation of the glass in our DFT code, 6 runs (130 atoms): 247 to 1,695 s each on 16 vCPUs (AMD EPYC, Intel Xeon).", "levels of the glass in our DFT code, once with HSE06 and twice with dielectric-dependent PBE0, 6 runs (130 atoms): 277 to 676 s each on 16 vCPUs (AMD EPYC).", "melt and quench of the insulator on the channel with PET-MAD, 10 runs (307 atoms): 823 to 2,162 s each on 16 vCPUs (AMD EPYC, Intel Xeon).", "r²SCAN relaxation of the stack in our DFT code, 10 runs (397 atoms): 432 to 955 s each on 16 vCPUs (AMD EPYC, Intel Xeon)."]}